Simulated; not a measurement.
{"formula": "HgAu2F8", "space_group": "P4/mcc", "property": "Bader charges", "method": {"name": "r²SCAN, with Bader's analysis of the density", "program": "our DFT code", "known_error": "In our tests on over 100 crystals, our DFT code's and VASP's mean charges of an element differed by 0.01 e in the median, and by about 0.3 e at most, in perchlorates, where our DFT code's match a calculation with all the electrons."}, "notes": ["A Bader charge is not an oxidation state: in a salt it's usually smaller, and in an alloy it also counts how the atoms share the space.", "Our own script averages the atoms' charges, and gives any maximum of the density on a bond between two like atoms of a non-metal or metalloid to those atoms.", "The values leave out spin–orbit coupling.", "The remaining notes are on the crystal's structure and ground state.", "In our tests on compounds of Rh, Ir, Pd, Pt or Au with oxygen or a halogen, the gap in r²SCAN was typically 30 to 50% narrower than HSE06's, which may itself be too wide.", "With spin–orbit coupling a gap in r²SCAN is usually too narrow, so it needn't be nearer the real one than the gap without."], "caution": "The crystal's structure or ground state is in some doubt; see the notes after the results.", "structure": {"cell": {"a": 5.786, "c": 10.452}, "sites": [["Hg", "2a", 0, 0, 0.25], ["Au", "4e", 0, 0.5, 0], ["F", "16n", 0.152, 0.3131, 0.1286]], "relaxed_in": "r²SCAN", "starting_structure": "a measured one from the Crystallography Open Database"}, "values": {"mean_charges_e": {"Hg": 1.44, "Au": 1.57, "F": -0.57}, "mean_basin_volumes_Å3": {"Hg": 16.6, "Au": 17.5, "F": 14.2}}, "ground_state": {"method": "r²SCAN", "program": "our DFT code", "energy_above_hull_meV_per_atom": 0, "magnetic_order": "none"}, "notes_on_the_results": {"notes": ["The basins leave out 6% of the cell, where the density is under 0.001 electrons per bohr³.", "The remaining notes are on the crystal's structure and ground state.", "Learned potentials relaxed some other structures of this formula and put them higher, and DFT didn't calculate them, so one may still be lower."]}, "run_times": {"this_property": ["Our DFT code, r²SCAN single point with Bader charges (22 atoms, 128 k-points): 27 s on 4 vCPUs (AMD EPYC)."]}}